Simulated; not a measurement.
{"formula": "BaCu2GeS4", "space_group": "P3_121", "property": "self-trapping of a carrier as a small polaron", "of": {"carrier": "hole"}, "method": {"name": "r²SCAN supercell at one k-point, searched from several distortions in PBEsol, with the carrier's self-interaction avoided by taking its energy from an orbital of the distorted, neutral cell and its forces from a run with a twentieth of it", "program": "VASP 6.6.1, with our DFT code for the permittivities", "known_error": "In 34 cases in oxides and halides, of which only three were free holes, it agreed with measurement on whether a carrier traps itself."}, "notes": ["A starting distortion around a single atom was calculated for Cu and S, and for no other element.", "Only a few of the crystal's bonds and sites were distorted, so a trap elsewhere isn't ruled out.", "The remaining notes are on the crystal's structure and ground state.", "A measured crystal that otherwise matches it is reported with a distortion to a lower symmetry, which the calculated one lacks.", "r²SCAN puts Cu's and Ag's filled d levels too high, so such a compound's gap is typically 0.6 to 1.1 eV too narrow, and can close."], "values": {"trapping_energy_eV": 0.0}, "structure": {"cell": {"a": 6.229, "c": 15.446}, "sites": [["Ba", "3a", 0.4318, 0, "1/3"], ["Cu", "6c", 0.0684, 0.4218, 0.4221], ["Ge", "3b", 0.2886, 0, "5/6"], ["S", "6c", 0.0461, 0.5306, 0.0528], ["S", "6c", 0.0944, 0.7632, 0.498]], "relaxed_in": "r²SCAN", "starting_structure": "a measured one from the Crystallography Open Database"}, "ground_state": {"method": "r²SCAN", "program": "our DFT code", "energy_above_hull_meV_per_atom": 0, "magnetic_order": "none"}, "notes_on_the_results": {"notes": ["The supercell has 72 atoms, and its images lie 10.8 Å apart. In that cell, at one mean-value k-point, away from Γ, VASP relaxed seven starting distortions with PBEsol, in which none bound the hole, and then the likeliest of them with r²SCAN. In r²SCAN, at that k-point, the undistorted cell's highest filled orbital is 67% on Cu and 31% on S, counting only what lies within spheres about the atoms.", "No self-trapped hole was found. From the likeliest starting structure it spread too far to count as localised in both functionals, even when the forces that it exerts on the atoms were artificially increased. So the trapping energy is given as 0. A large polaron, wider than the cell, isn't ruled out.", "The remaining notes are on the crystal's structure and ground state.", "The crystal's relaxation began in space group P3_1 with 24 atoms in the primitive cell, and ended within 0.03 Å of the higher symmetry of space group P3_121."]}, "run_times": {"this_property": ["Our DFT code, r²SCAN single point (24 atoms, 36 k-points): 27 s on 4 vCPUs (Intel Xeon Platinum 8259CL).", "Our DFT code, r²SCAN DFPT Γ-point phonons, permittivity and Born charges with their ground state (24 atoms, 50 k-points, further k-points of its own for the field's response): 4.0 min on 16 vCPUs (AMD EPYC).", "pydefect, finite-size charge corrections, 2 runs: 3 to 4 s each on 4 vCPUs (AMD EPYC)."]}}